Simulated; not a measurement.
{"formula": "CaCrF5", "space_group": "C2/c", "property": "vacancy", "of": {"defect": "Ca vacancy", "charge": 0}, "method": {"name": "r²SCAN+U (U = 1 eV on Cr) supercell, relaxed in a fixed cell", "program": "dft", "known_error": ""}, "notes": ["It is in an antiferromagnetic supercell of 84 atoms that repeats every 10.8 Å.", "In the compound the chemical potential of Ca is at most its element's, and wherever it is lower, the vacancy costs less by as much.", "Only the neutral defect was calculated, though in a crystal with a gap a charged one may cost less.", "The remaining notes are on the crystal's structure and ground state.", "In our tests on five chlorides and bromides, the gap in r²SCAN with a U was up to 1.5 eV too narrow. We have tested no fluoride, whose gap may be several eV too narrow.", "r²SCAN+U can choose the wrong magnetic order, or give one to a crystal that really has none."], "values": {"formation_energy_with_its_atom_put_in_its_element_eV": 11.57, "element_as": "fcc Ca (space group Fm-3m)", "change_of_net_moment_muB": 0.0}, "structure": {"cell": {"a": 8.966, "b": 6.459, "c": 7.535, "beta": 114.91}, "sites": [["Ca", "4e", 0, 0.4554, 0.25], ["Cr", "4a", 0, 0, 0], ["F", "4e", 0, 0.0755, 0.25], ["F", "8f", 0.0124, 0.2933, 0.9712], ["F", "8f", 0.2299, 0.0219, 0.6186]], "relaxed_in": "r²SCAN+U (U = 1 eV on Cr)", "starting_structure": "a measured one from the Crystallography Open Database"}, "ground_state": {"method": "r²SCAN+U", "program": "dft", "energy_above_hull_meV_per_atom": 7, "magnetic_order": "antiferromagnetic"}, "notes_on_the_results": {"notes": ["Relaxing moves the nearest atoms: 7 F by 0.09 to 0.23 Å outwards.", "The crystal's gap in r²SCAN+U is 3.37 eV, and the vacancy leaves 2.0 empty states about 0.3 eV above the valence band. Further empty levels lie down to about 0.2 eV under the conduction band, and its filled levels lie up to about 0.3 eV above the valence band.", "If Ca's charge in the crystal is +2, as was assumed, its vacancy leaves two holes. A U can hold them on single atoms, so relaxations were started with them on chosen atoms, and with none chosen. In the lowest, they go partly to 2 Cr at 4.1 Å from the empty site. The moment within those atoms' spheres is 2.0 μB, against 2.4 in the crystal. Every start ended in that state. No start put a lone hole on a single anion. Other placements may be lower.", "A learned potential (PET-OMat) gave DFT its first guess, and found no other low minimum by pushing the atoms around this vacancy. Two further starting structures for DFT had a new bond between two of the vacancy's anions. Those gave no clearly lower form."]}, "run_times": {"this_property": ["The learned potential PET-OMat, relaxations of a supercell with a vacancy (83 atoms, 1 defect position): 82 s on 16 vCPUs (AMD EPYC).", "r²SCAN+U relaxation in a fixed cell, 10 runs (8 k-points, spin-polarised): from 42 s (84 atoms, 5 steps) to 6.4 min (83 atoms, 11 steps) on 16 vCPUs, summing to 38 min.", "r²SCAN+U single point (14 atoms, 48 k-points, spin-polarised): 26 s on 4 vCPUs (Intel Xeon).", "r²SCAN+U single point, 2 runs (spin-polarised): 26 s (14 atoms, 108 k-points) and 4.0 min (83 atoms, 18 k-points) on 16 vCPUs (Intel Xeon).", "Together these used 12 vCPU-hours.", "Its runs, timed or not, include those on the perfect crystal, but not any shared ones behind its element's energy."]}}